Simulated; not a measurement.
{"formula": "C2H4N8O6", "space_group": "P-1", "property": "relaxed structure and formation energy", "method": {"name": "r²SCAN+rVV10", "program": "dft", "known_error": "On molecular and organic crystals with hydrogen in our tests, none with a Hubbard U, it put 14 formation energies 0.1 eV per atom below their measured enthalpies, and made volumes 5% too small, on average. Its competing phases and elements may have used any of our builds. Put on one zero, their energies agreed within 0.13 meV per atom in nine of ten, but about one magnetic run in fifty ended in another state."}, "notes": ["A learned potential took the relaxation's first steps, and DFT finished it. No distortion of lower symmetry was looked for, except any that an order of spins or orbitals brings, so the crystal may be unstable against one.", "The hull is built from a list of measured and predicted phases of these elements, in the same method. Most of those were relaxed by a learned potential and then loosely by DFT, which in a few left the potential's cell as it was.", "The formation energy leaves out zero-point energy, which matters with so much hydrogen, and in our tests those of compounds rich in N–H bonds lay 0.06 to 0.19 eV per atom below their measured enthalpies.", "The cohesive energy is relative to free atoms, and not to free molecules.", "An organic compound can lie far above the hull and still keep, since its bonds change only over high barriers.", "The groups are judged by their atoms' distances, and leave out bonds to metals.", "A label such as C1 counts that element's sites, in the structure's order.", "The formation energy is relative to graphite, H₂ molecules, O₂ molecules and N₂ molecules.", "Our list of phases has no other structure of this formula, so none was compared.", "In a crystal of molecules, the gap in r²SCAN+rVV10 was typically 35 to 45% narrower than by G₀W₀ in our tests."], "structure": {"cell": {"a": 6.906, "b": 7.288, "c": 8.984, "alpha": 103.6, "beta": 92.27, "gamma": 109.36}, "sites": [["C", "2i", 0.0272, 0.0447, 0.2178], ["C", "2i", 0.1861, 0.2223, 0.3211], ["H", "2i", 0.2363, 0.7371, 0.0878], ["H", "2i", 0.2479, 0.544, 0.9475], ["H", "2i", 0.2558, 0.7655, 0.9109], ["H", "2i", 0.4612, 0.7545, 0.0153], ["O", "2i", 0.0551, 0.8025, 0.4992], ["O", "2i", 0.122, 0.4658, 0.2233], ["O", "2i", 0.208, 0.4779, 0.5442], ["O", "2i", 0.4078, 0.1857, 0.5077], ["O", "2i", 0.4358, 0.4642, 0.2239], ["O", "2i", 0.461, 0.1113, 0.2675], ["N", "2i", 0.032, 0.8581, 0.1917], ["N", "2i", 0.103, 0.3079, 0.4716], ["N", "2i", 0.1487, 0.9524, 0.8467], ["N", "2i", 0.1479, 0.2571, 0.8919], ["N", "2i", 0.2585, 0.4031, 0.2491], ["N", "2i", 0.2553, 0.1442, 0.9152], ["N", "2i", 0.3012, 0.6996, 0.9895], ["N", "2i", 0.3713, 0.1687, 0.3715]], "relaxed_in": "r²SCAN+rVV10", "before_relaxation": {"source": "a measured one from the Crystallography Open Database", "space_group": "P-1", "cell": {"a": 7.037, "b": 7.359, "c": 9.176, "alpha": 104.83, "beta": 91.8, "gamma": 109.15}, "sites": [["C", "2i", 0.0188, 0.0453, 0.2158], ["C", "2i", 0.1797, 0.2227, 0.3176], ["H", "2i", 0.236, 0.734, 0.0789], ["H", "2i", 0.255, 0.5538, 0.95], ["H", "2i", 0.2618, 0.756, 0.9156], ["H", "2i", 0.4451, 0.75, 0.0152], ["O", "2i", 0.045, 0.8017, 0.4988], ["O", "2i", 0.119, 0.461, 0.2192], ["O", "2i", 0.2088, 0.4803, 0.5389], ["O", "2i", 0.3995, 0.181, 0.4936], ["O", "2i", 0.4304, 0.4655, 0.2323], ["O", "2i", 0.4439, 0.1056, 0.2541], ["N", "2i", 0.0237, 0.8598, 0.1891], ["N", "2i", 0.1057, 0.3087, 0.4678], ["N", "2i", 0.1538, 0.9494, 0.8444], ["N", "2i", 0.1563, 0.2556, 0.8922], ["N", "2i", 0.2529, 0.4005, 0.2498], ["N", "2i", 0.2615, 0.1423, 0.9125], ["N", "2i", 0.2993, 0.6983, 0.9887], ["N", "2i", 0.36, 0.1654, 0.3604]]}}, "values": {"formation_energy_eV_per_atom": -0.089, "energy_above_hull_meV_per_atom": 665, "cohesive_energy_eV_per_atom": 4.1, "band_gap_eV": 3.2, "gap_is_direct": false, "least_direct_gap_eV": 3.24, "density_g_per_cm3": 1.91, "volume_Å3_per_atom": 10.28, "magnetic_order": "none", "covalent_groups_of_non_metals_per_formula_unit": {"C2N7O6": 1, "NH4": 1}, "dimensions_of_bonding": 0, "is_polar": false, "nearest_neighbours_Å": {"H–N": 1.03, "O–N": 1.2, "N–N": 1.32, "C–N": 1.33, "C–C": 1.47}, "neighbours": {"C1": "2 N at 1.33 and 1.34 Å and 1 C at 1.47 Å", "C2": "1 C at 1.47 Å and 3 N (1 at 1.54, 1 at 1.55 and 1 at 1.56 Å)", "H1": "1 N at 1.03 Å, facing 1 N at 2.04 Å (N–H···N 148°)", "H2, H3 and H4": "1 N at 1.03 to 1.04 Å, facing 1 N at 1.87 to 1.93 Å (N–H···N 155 to 174°)", "O1, O2, O3, O4, O5 and O6": "1 N at 1.20 to 1.21 Å", "N1 and N3": "1 N at 1.32 Å and 1 C at 1.33 to 1.34 Å (N–N–C 104°)", "N2, N5 and N8": "2 O at 1.20 to 1.21 Å (128° apart) and 1 C at 1.54 to 1.56 Å", "N4 and N6": "2 N at 1.32 Å (110° apart)", "N7": "4 H (2 at 1.03 and 2 at 1.04 Å)"}, "lowest_mixture_of_other_formulas": [{"formula": "N2", "space_group": "P4_2/mnm", "share_of_atoms": 0.4, "formation_energy_eV_per_atom": -0.047, "structure_is_from": "the Materials Project"}, {"formula": "CO2", "space_group": "Pa-3", "share_of_atoms": 0.3, "formation_energy_eV_per_atom": -1.384, "structure_is_from": "the Materials Project"}, {"formula": "H2O", "space_group": "R-3", "share_of_atoms": 0.3, "formation_energy_eV_per_atom": -1.067, "structure_is_from": "the Materials Project"}], "energy_above_that_mixture_meV_per_atom": 665}, "measured": ["Measured at 100 K: a = 7.037 Å, b = 7.359 Å, c = 9.176 Å, α = 104.83°, β = 91.80° and γ = 109.15° (Inorganic Chemistry, 2013; COD 4335263). The relaxed volume is 4.5% smaller. In the measured cell, the relaxed fractional coordinates put every atom within 0.16 Å of its measured place.", "Measured: volume 10.76 Å³/atom (100 K, diffraction)."], "notes_on_the_results": {"notes": ["The strongest bonds, judged by their lengths, form separate C₂N₇O₆ and NH₄ groups, and the shortest contact between those is H–N at 1.87 Å. Between atoms other than H it is O–N at 2.89 Å.", "The relaxed crystal is itself among the listed phases, and the Materials Project or the COD lists a sample in its space group.", "No moments survive from a start with parallel spins.", "The band gap is indirect, from the zone-boundary point k = (0.5, −0.5, 0) to the zone-boundary point k = (0.5, 0, 0). The least direct gap lies at the zone-boundary point k = (0.5, −0.5, 0). Here k is in the reciprocal axes of the conventional cell."]}, "run_times": {"relaxation_and_ground_state": ["The learned potential PET-MAD, first guess at the structure, which DFT may not use (40 atoms): 19 s on 4 vCPUs (Intel Xeon).", "r²SCAN+rVV10 single point (40 atoms, 24 k-points, spin-polarised): 14 s on 16 vCPUs (AMD EPYC).", "r²SCAN+rVV10 relaxation, 2 runs (40 atoms): 19 s (112 k-points, 2 steps) and 31 s (24 k-points, 15 steps) on 16 vCPUs (AMD EPYC).", "r²SCAN+rVV10 single point with band energies, 2 runs (40 atoms, 24 k-points): 14 s (bands at 60 k-points) and 23 s (bands at 115 k-points) on 16 vCPUs (AMD EPYC).", "Together these used 28 vCPU-minutes."]}}